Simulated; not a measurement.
{"formula": "VF3", "space_group": "I4_1/a", "property": "magnetic ordering temperature, exchange couplings and magnons", "method": {"name": "r²SCAN+U (U = 1 eV on V) fit to collinear orders' energies, with a classical Monte Carlo", "program": "The DFT code and UppASD 6.0.2", "known_error": "On oxides and fluorides with a U it was mostly too low, and came within a quarter of the measured ordering temperature for 7 of 9 in our first test but only 1 of 11 in a second, where it gave 0.1 to 2 times the measured one, and it was far too high for a ferromagnetic iodide."}, "notes": ["The couplings are from the energies of collinear orders, with the relaxed crystal held. 14 runs were made, in cells of up to 32 atoms. The k-meshes have 18 to 64 points.", "The magnons are from linear spin-wave theory without anisotropy.", "The Curie–Weiss temperature is much rougher than an ordering temperature, and can have the wrong sign where couplings compete.", "A coupling's neighbours are the number of such pairs that an atom of its first site has, on average.", "With the same couplings, quantum spins S would have mean-field and Curie–Weiss temperatures (S + 1)/S times as large as these classical ones.", "With a U the couplings and magnons may still be too strong. Classical spins order too low, which can hide that in the temperature.", "The remaining notes are on the crystal's structure and ground state.", "In our tests on five chlorides and bromides, the gap in r²SCAN with a U was up to 1.5 eV too narrow. We have tested no fluoride, whose gap may be several eV too narrow.", "r²SCAN+U can choose the wrong magnetic order, or give one to a crystal that really has none.", "With a U, an order of the d orbitals can distort a crystal far more than it really does."], "structure": {"origin_choice": 2, "cell": {"a": 7.322, "c": 10.391}, "sites": [["V", "8c", 0, 0, 0], ["F", "8e", 0, 0.25, 0.3107], ["F", "16f", 0.1863, 0.0622, 0.1213]], "relaxed_in": "r²SCAN+U (U = 1 eV on V)", "starting_structure": "a calculated one from the Open Quantum Materials Database"}, "values": {"curie_temperature_K": 60, "mean_field_temperature_K": 91, "curie_weiss_temperature_K": 91, "model_keeps_the_order": true, "magnon_bandwidth_meV": 32, "spin_wave_stiffness_meV_Å2": 53, "exchange_stiffness_pJ_per_m": 0.61, "mean_spins_with_what_they_induce_μB": {"V": 2.0}, "chief_couplings": [{"pair": "V–V", "distance_Å": 3.67, "neighbours": 4, "J_meV": 4.06}, {"pair": "V–V", "distance_Å": 3.67, "neighbours": 2, "J_meV": 3.54}, {"pair": "V–V", "distance_Å": 6.36, "neighbours": 4, "J_meV": 0.03}]}, "ground_state": {"method": "r²SCAN+U", "program": "dft", "energy_above_hull_meV_per_atom": 15, "magnetic_order": "ferromagnetic"}, "notes_on_the_results": {"notes": ["They are fitted to E = −Σ J e·e over pairs of unit vectors, so a positive J favours parallel spins. There are 7 couplings, out to 7.3 Å, which take in those of longer bonds. Of the couplings, 4 are too small to tell from none, and taken as none. The fit has no separate term for 4 bonds within that reach, the shortest at 7.33 Å, so their couplings are either missing or taken in by others. The fit misses the energies by 0.07 meV per spin, where those energies span 16 meV per spin.", "All of one atom's couplings add up to: V +23.4 meV.", "In the model this order is stable against every small turn, so no spiral, canting or other order lies lower.", "The remaining notes are on the crystal's structure and ground state.", "The crystal's structure is within 0.1 Å of space group Fd-3m.", "The crystal's relaxation began in space group Fd-3m with 16 atoms in the primitive cell, and didn't keep that symmetry.", "The crystal lies 15 meV per atom above another structure of this formula, one from the Materials Project in space group R-3c."]}, "run_times": {"this_property": ["r²SCAN+U single point, 13 runs (spin-polarised): from 12 s (16 atoms, 4×4×4 k-mesh) to 2.0 min (32 atoms, 24 k-points) on 16 vCPUs, summing to 7.8 min.", "r²SCAN+U single point (16 atoms, 4×4×4 k-mesh, spin-polarised): 13 s on 4 vCPUs (AMD EPYC).", "UppASD, classical Heisenberg Monte Carlo temperature scan with the model's ground state and spin waves (4 spins and 20 couplings per cell, supercells of some thousands of spins): 26 s on 16 vCPUs (AMD EPYC).", "Together these used 2.2 vCPU-hours."]}}